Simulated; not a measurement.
{"formula": "Y3Zr3CuTe2", "space_group": "P-62m", "property": "surface energy and work function", "of": {"face": "(1 1 -2 0)", "terminations": ["Zr, with 2 Y at 0.22 Å and CuTe2 at 1.80 Å beneath it as cut", "Y, with 2 Zr at 2.26 Å beneath it as cut"]}, "method": {"name": "r²SCAN on a slab", "program": "dft", "known_error": "In our r²SCAN tests on four faces of Fe and Ni, work functions were 0.25 to 1.0 eV too low, and Fe's mean surface energy matched measurement; other magnets' are untested."}, "notes": ["The slab was started in the crystal's magnetic order, and no other was tried at the face.", "The surface stress is rough: in our test on one face of a metal, it went from 0.8 to 1.9 N/m with the mesh and the thickness.", "The cut isn't flat, but goes round some atoms.", "The cut breaks 14.4 Y–Te (3.16 Å), 14.4 Y–Zr (3.59 Å) and 7.2 Zr–Te (3.15 Å) bonds per nm², for the two new faces together.", "The slab's two sides differ, so its energy and stress are their means, and any pair of numbers is in the order of the terminations.", "The slab is bare and stoichiometric. A learned potential (PET-OMat) chose its cut and starting positions, from which r²SCAN relaxed it, with its middle held. A reconstruction may have been missed, and no other thickness was tried.", "The values leave out spin–orbit coupling."], "caution": "The crystal's structure or ground state is in some doubt; see the notes after the results.", "values": {"mean_surface_energy_J_per_m2": 1.07, "work_function_eV": [3.12, 2.83], "mean_tensile_surface_stress_averaged_over_directions_N_per_m": 0.3, "outer_atoms_move_out_from_slab_middle_A": [{"Zr": -0.06}, {"Y": -0.28}]}, "structure": {"cell": {"a": 7.936, "c": 4.037}, "sites": [["Y", "3f", 0.3983, 0, 0], ["Zr", "3g", 0.7726, 0, 0.5], ["Cu", "1a", 0, 0, 0], ["Te", "2d", "1/3", "2/3", 0.5]], "relaxed_in": "r²SCAN", "starting_structure": "a calculated one from the Open Quantum Materials Database", "slab": {"atoms": 27, "thickness_A": 11.9, "surface_cell": {"a": 4.04, "b": 13.75, "gamma": 90.0}}}, "ground_state": {"method": "r²SCAN", "program": "dft", "energy_above_hull_meV_per_atom": 66, "magnetic_order": "ferromagnetic", "kind_of_order_is_decided_in_this_method": false}, "notes_on_the_results": {"notes": ["Another cut of this face gives 1.05 J/m², as the mean of its two sides.", "The remaining notes are on the crystal's structure and ground state.", "The magnetic order is undecided, since the lowest states are too close to rank with confidence. DFT often gives a metal weak moments that the real one lacks, so this one's may not be real."]}, "run_times": {"this_property": ["The learned potential PET-OMat, first guess at the structure, which DFT may not use (9 atoms): 9 s on 4 vCPUs (AMD EPYC).", "The learned potential PET-OMat, screening and relaxations of candidate slabs, 3 runs (at most 96 atoms): from 41 s (1 face) to 2.2 min (10 faces) on 16 vCPUs, summing to 3.7 min.", "r²SCAN relaxation in a fixed cell, 4 runs (spin-polarised, cell with vacuum): from 4.5 min (18 atoms, 45 k-points, 6 steps) to 1.7 h (27 atoms, 27 k-points, 7 steps) on 16 vCPUs, summing to 2.7 h.", "r²SCAN single point, 8 runs (spin-polarised): from 2.2 min (9 atoms, 833 k-points) to 4.6 min (27 atoms, 49 k-points, cell with vacuum) on 16 vCPUs, summing to 30 min.", "r²SCAN single point, 2 runs (27 atoms, 56 k-points, spin-polarised, cell with vacuum): 25 to 37 min each on 32 vCPUs.", "r²SCAN single point, with its SCF unconverged, 2 runs (27 atoms, 56 k-points, spin-polarised, cell with vacuum): 19 to 27 min each on 16 vCPUs (AMD EPYC).", "Together these used 98 vCPU-hours.", "These runs were for 4 cuts of its faces together."]}}